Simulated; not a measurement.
{"formula": "VMoO5", "space_group": "P4/n", "property": "relaxed structure and ground state", "method": {"name": "PBE+D3", "program": "dft", "in_general": "The crystal is relaxed with density functional theory in a plane-wave PAW code, using PBE+D3, with spin. That is PBE, a GGA functional, with the D3(BJ) correction for dispersion forces. DFT starts from a learned potential's guess (PET-MAD or PET-OMat) where that lies near the starting structure, and from the starting structure too where the guess goes far. A few collinear magnetic orders are tried wherever a moment survives, and the relaxation keeps the starting symmetry unless such an order lowers it. All this is at 0 K, for perfectly ordered crystals, without zero-point energy, spin–orbit coupling or a Hubbard U."}, "caution": "Some of these results are doubtful; see the notes after them.", "values": {"volume_Å3_per_atom": 13.63, "density_g_per_cm3": 3.95, "formation_energy_eV_per_atom": -2.123, "band_gap_eV": 0.62, "least_direct_gap_eV": 0.62, "magnetic_order": "antiferromagnetic", "net_spin_moment_μB_per_formula_unit": 0.0, "largest_atomic_spin_moment_μB": 0.49}, "structure": {"origin_choice": 2, "cell": {"a": 6.596, "c": 4.385}, "sites": [["V", "2c", 0.25, 0.25, 0.3407], ["Mo", "2a", 0.25, 0.75, 0], ["O", "2c", 0.25, 0.25, 0.7061], ["O", "8g", 0.0336, 0.7187, 0.7636]], "relaxed_in": "PBE+D3", "starting_structure": "a measured one from the Crystallography Open Database", "before_relaxation": {"space_group": "P4/n", "origin_choice": 2, "cell": {"a": 6.608, "c": 4.265}, "sites": [["V", "2c", 0.25, 0.25, 0.3395], ["Mo", "2a", 0.25, 0.75, 0], ["O", "2c", 0.25, 0.25, 0.7327], ["O", "8g", 0.0377, 0.7034, 0.7597]]}}, "measured": ["Measured at an unlisted temperature: a = 6.608 Å and c = 4.265 Å (Acta Chemica Scandinavica 20, 722, 1966; COD 1535988). The relaxed volume is 2.4% larger. In the measured cell, the relaxed fractional coordinates put every atom within 0.12 Å of its measured place. One V atom's 5 nearest O in the measured crystal lie at a mean of 1.91 Å, and in the relaxed one the same atoms lie at a mean of 1.87 Å. Either the calculation or the measurement may be at fault, since published coordinates are often much less sure than the cell."], "notes_on_the_results": {"notes": ["Relaxed VMoO₅: space group P4/n, 14 atoms in the primitive cell, 13.63 Å³ per atom, 3.95 g/cm³", "Neighbours: V has 5 O (1 at 1.60 and 4 at 1.94 Å) [VO₅ square pyramid]. Mo has 4 O at 1.78 Å [MoO₄ tetrahedron]. O1 has 1 V at 1.60 Å. O2 has 1 Mo at 1.78 Å and 1 V at 1.94 Å (Mo–O–V 154°). The shortest V–Mo distance is 3.62 Å.", "The strongest bonds, judged by their lengths, form layers, and the shortest contact between those is V–O at 2.78 Å.", "DFT ends in this structure both from the starting structure and from a learned potential's guess.", "Formation energy: −2.123 eV per atom, from bcc V (space group Im-3m), bcc Mo (space group Im-3m) and O₂ molecules.", "D3's coefficients for Mo aren't steady in this crystal. As its lengths go from 85% to 102%, their change moves D3's energy by 38 meV per atom, by the program s-dftd3. In our tests of HSE06+D3, crystals in which it moved by over 8 meV per atom typically came out 2% larger in volume than in r²SCAN+rVV10, and others 3% smaller. So this cell and its energy may be false.", "Magnetism: antiferromagnetic, with no net moment. Spins are parallel out to 4.39 Å, and opposed in all of the V–V pairs at 4.87 Å and in all at 5.54 Å. The spins form alternating (100) layers, 3.3 Å apart. The moments within atomic spheres, whose radii are about 0.4 of each atom's shortest bond and so grow with it, are V ±0.49, O1 ±0.06 μB.", "This is the lowest state found from 11 collinear starts. On the structure relaxed from parallel spins, rougher runs with fewer k-points give the states these energies in meV per V, by the share of V–V pairs that are opposed: all at 4.36 Å and none at 4.84 Å, −51; half at 4.36 Å and half at 4.84 Å, −51; this order (none at 4.36 Å and all at 4.84 Å), −51; all at 4.36 Å and half at 4.84 Å, −26; parallel, 0. With each relaxed and with the full k-points, this state lies 60 meV per V below parallel spins. The order that is lowest in the list has no final run to set against this one, so the pattern of the opposed spins is in doubt. The list leaves out further states, from −26 up. In the list, the state at 0 is a metal.", "Band gap (PBE+D3): 0.62 eV, direct, at M. The valence bands are as high at a point near k = (0.5, 0.5, 0.22), to within 0.01 eV. Here k is in the reciprocal axes of the conventional cell."], "on_the_method": {"caveats": ["The order that is lowest in the list has no final run to set against this one, so the pattern of the opposed spins is in doubt.", "D3's coefficients for Mo aren't steady in this crystal. As its lengths go from 85% to 102%, their change moves D3's energy by 38 meV per atom, by the program s-dftd3. In our tests of HSE06+D3, crystals in which it moved by over 8 meV per atom typically came out 2% larger in volume than in r²SCAN+rVV10, and others 3% smaller. So this cell and its energy may be false.", "D3's coefficients change steeply with this crystal's size, which may have given it a false cell, energy, modulus or magnetic order."]}}, "run_times": {"this_calculation": ["PBE+D3 single point, 9 runs: from 7 s (14 atoms, 48 k-points, spin-polarised) to 27 s (14 atoms, 128 k-points, spin-polarised, light settings) on 4 vCPUs, summing to 2.2 min.", "PBE+D3 single point, 4 runs (spin-polarised, light settings): from 13 s (28 atoms, 64 k-points) to 27 s (28 atoms, 4×4×4 k-mesh) on 16 vCPUs, summing to 88 s.", "PBE+D3 relaxation, 6 runs (14 atoms): from 5 s (192 k-points, 2 steps) to 24 s (448 k-points, spin-polarised, 2 steps) on 16 vCPUs (AMD EPYC), summing to 90 s.", "PBE+D3 relaxation, 2 runs (14 atoms, spin-polarised): 6 s (72 k-points, 2 steps) and 8 s (48 k-points, 6 steps) on 4 vCPUs (AMD EPYC).", "PBE+D3 single point with band energies (14 atoms, 192 k-points, bands at 105 k-points, spin-polarised): 12 s on 16 vCPUs (AMD EPYC).", "PBE+D3 single point with band energies (14 atoms, 192 k-points, bands at 9 k-points, spin-polarised): 14 s on 4 vCPUs (AMD EPYC).", "s-dftd3, D3 dispersion energies at several volumes (14 atoms): 1 s on 4 vCPUs (Intel Xeon).", "Together these used 62 vCPU-minutes."]}}